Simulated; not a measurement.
{"formula": "Bi14O16(SO2)(SO4)4", "space_group": "C2", "property": "effective masses", "method": {"name": "r²SCAN without spin–orbit coupling or phonons, as the bare bands' conductivity masses, averaged over each edge's carriers at 300 K", "program": "The DFT code and BoltzTraP2 26.3.1"}, "notes": ["A carrier's mass is the harmonic mean over directions.", "The distance to the next band is the least at one k-point, among the states within 0.1 eV of the edge.", "A density-of-states mass gives the effective density of states at 300 K, and can lie under the conductivity mass where a band isn't parabolic.", "Spin–orbit coupling on its heavy atoms can change the masses markedly.", "Values are capped at 50 mₑ. A heavier mass is only rough, and the interpolation's noise can make it far too light.", "Coordinates of k are in the reciprocal axes of the conventional cell.", "The remaining notes are on the crystal's structure and ground state.", "The gap in r²SCAN is typically 20 to 30% too narrow, by our tests.", "With spin–orbit coupling a gap in r²SCAN is usually too narrow, so it needn't be nearer the real one than the gap without."], "caution": "Some of these results are doubtful; see the notes after them.", "values": {"electron_mass_mₑ": 1.2, "electron_masses_by_direction_mₑ": {"along b": 0.7, "at 5° from the normal to the ab plane": 1.1, "at 5° from a": 4.5}, "electron_mass_within_layers_mₑ": 0.88, "electron_density_of_states_mass_mₑ": 1.4, "effective_density_of_conduction_states_at_300_K_per_cm3": 3.9e+19, "conduction_bottom_at": "zone-boundary point k = (0, 0, 0.5)", "distance_to_the_next_conduction_band_eV": 0.11, "hole_mass_mₑ": 21, "hole_masses_by_direction_mₑ": {"along b": 8.9, "at 15° from the normal to the ab plane": 41, "at 15° from a": "over 50"}, "hole_mass_within_layers_mₑ": 15, "hole_density_of_states_mass_mₑ": 9.6, "effective_density_of_valence_states_at_300_K_per_cm3": 7.5e+20, "valence_top_at": "near k = (0, 0.44, 0)", "distance_to_the_next_valence_band_eV": 2.3}, "structure": {"cell": {"a": 21.982, "b": 5.696, "c": 14.94, "beta": 119.12}, "sites": [["Bi", "4c", 0.0084, 0, 0.2019], ["Bi", "4c", 0.0377, 0.5003, 0.3887], ["Bi", "4c", 0.1345, -0.0134, 0.0758], ["Bi", "4c", 0.1459, 0.4237, 0.2573], ["Bi", "4c", 0.1828, 0.9006, 0.4671], ["Bi", "4c", 0.2103, 0.4639, 0.6511], ["Bi", "4c", 0.239, 0.0021, 0.8634], ["S", "2a", 0, 0.7089, 0], ["S", "4c", 0.0922, 0.0084, 0.6221], ["S", "4c", 0.14, 0.51, 0.8852], ["O", "4c", 0.0642, 0.5459, 0.8237], ["O", "4c", 0.0607, 1.079, 0.685], ["O", "4c", 0.065, 0.5538, 0.0659], ["O", "4c", 0.0698, 0.2639, 0.3119], ["O", "4c", 0.0704, 0.7664, 0.3171], ["O", "4c", 0.0719, 0.772, 0.5802], ["O", "4c", 0.0798, 0.1845, 0.5423], ["O", "4c", 0.0972, 0.0662, 0.1805], ["O", "4c", 0.1475, 0.5447, 0.4857], ["O", "4c", 0.1703, 0.6885, 0.971], ["O", "4c", 0.1566, 0.2745, 0.9345], ["O", "4c", 0.1752, 0.5415, 0.8237], ["O", "4c", 0.1718, 0.0075, 0.6895], ["O", "4c", 0.2093, 0.7534, 0.1821], ["O", "4c", 0.2026, 0.2628, 0.1725], ["O", "4c", 0.2298, 0.2216, 0.3831], ["O", "4c", 0.2332, 0.7292, 0.395]], "relaxed_in": "r²SCAN", "starting_structure": "a calculated one from the Open Quantum Materials Database"}, "ground_state": {"method": "r²SCAN", "program": "dft", "energy_above_hull_meV_per_atom": 31, "magnetic_order": "none"}, "notes_on_the_results": {"notes": ["Holes, whose edge lies at a point near k = (0, 0.44, 0): 8.89 mₑ along b, 40.7 at 15° from the normal to the ab plane and 390 at 15° from a, with a harmonic mean of 21.5. Within the layers the mass runs from 8.89 mₑ along b to 40.7 at 16° from the normal to the ab plane, with a harmonic mean of 14.6. Their density-of-states mass, with all bands and valleys, is 9.60 mₑ. At the edge's own wavevector, the next band lies 2.39 eV lower. Among the states within 0.1 eV of the edge, that vertical distance falls to about 2.30 eV.", "The remaining notes are on the crystal's structure and ground state.", "The crystal's relaxation moved far from the starting structure.", "The ground state's band edges weren't searched for again with spin–orbit coupling, so its gap with that may be too wide."], "on_the_method": {"known_error": "We have no test on bands as narrow as its holes', whose masses depend strongly on the functional, and whose real carriers often hop as small polarons."}}, "run_times": {"this_property": ["r²SCAN single point with band energies, 7 runs (53 atoms, 16 k-points): from 19 s (bands at 1 k-point) to 5.0 min (bands at 320 k-points) on 16 vCPUs (AMD EPYC), summing to 19 min.", "BoltzTraP2, band interpolation and Boltzmann transport (53 atoms, 5 bands, 342 irreducible k-points): 8 s on 4 vCPUs (Intel Xeon).", "Together these used 5.0 vCPU-hours."]}}